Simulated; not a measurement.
{"formula": "Co2Ta2O7", "space_group": "C2/m", "property": "lattice thermal conductivity", "of": {"temperature_K": 300}, "method": {"name": "harmonic phonons by finite displacements in r²SCAN+U", "program": "Our DFT code for the forces and phonopy 4.13 for the interpolation, with our own scripts for the force constants and sums", "known_error": "In our tests of r²SCAN, 11 of 136 crystals with a measured structure had an imaginary mode, and in 7 crystals whose lowest mode was at 20i to 73i cm⁻¹, VASP's lay within 9 cm⁻¹ of it."}, "notes": ["Wavevectors q are in the reciprocal axes of the conventional cell.", "The values leave out spin–orbit coupling.", "The remaining notes are on the crystal's structure and ground state.", "In our tests on oxides, the gap in r²SCAN with a U missed measured ones by 0.5 eV on average, and was about as often too wide as too narrow.", "r²SCAN+U can choose the wrong magnetic order, or give one to a crystal that really has none."], "values": {"conductivity_W_per_m_K": null}, "structure": {"cell": {"a": 6.596, "b": 8.561, "c": 5.31, "beta": 100.41}, "sites": [["Co", "4g", 0, 0.3097, 0], ["Ta", "4i", 0.2579, 0, 0.3972], ["O", "2c", 0, 0, 0.5], ["O", "4i", 0.4403, 0, 0.7265], ["O", "8j", 0.2265, 0.1825, 0.2106]], "relaxed_in": "r²SCAN+U (U = 2.3 eV on Co)", "starting_structure": "a guess, made by putting other elements into a known structure and scaling its cell"}, "ground_state": {"method": "r²SCAN+U", "program": "our DFT code", "energy_above_hull_meV_per_atom": 107, "magnetic_order": "antiferromagnetic"}, "notes_on_the_results": {"notes": ["No conductivity was calculated, since the Boltzmann equation needs every phonon to be real.", "There are imaginary modes at 6 of the 6 wavevectors that were calculated. The lowest calculated mode is 95i cm⁻¹ at q = (0, 0, 1/2). It has 38% of its kinetic energy on Co, 32% on O and 30% on Ta. So the crystal would distort at 0 K, unless zero-point motion prevents it. Heat can make such a structure stable, which harmonic phonons can't show."]}, "run_times": {"this_property": ["Our DFT code, r²SCAN+U single point, 90 runs (spin-polarised): from 15 s (22 atoms, 64 k-points) to 71 s (44 atoms, 32 k-points) on 16 vCPUs, summing to 63 min.", "Our DFT code, PBEsol+U single point, 4 runs (22 atoms, spin-polarised): from 11 s (20 k-points, light settings) to 21 s (36 k-points) on 4 vCPUs (AMD EPYC), summing to 60 s.", "Our DFT code, PBEsol+U single point (22 atoms, 126 k-points, spin-polarised): 15 s on 16 vCPUs (AMD EPYC).", "Our DFT code, PBEsol+U search for the lowest filling of the orbitals, 2 runs (22 atoms, 12 k-points, spin-polarised, light settings): 14 to 67 s each on 4 vCPUs (AMD EPYC).", "Our DFT code, PBEsol+U relaxation (22 atoms, 36 k-points, spin-polarised, 7 steps): 14 s on 16 vCPUs (AMD EPYC).", "Our DFT code, PBEsol+U single point with band energies, 2 runs (22 atoms, 126 k-points, spin-polarised): 13 s (bands at 5 k-points) and 25 s (bands at 98 k-points) on 16 vCPUs (AMD EPYC).", "Our DFT code, PBEsol+U DFPT permittivity and Born charges with their ground state (22 atoms, 48 k-points, 192-point k-mesh for the field's response in a reduced basis, spin-polarised): 5.8 min on 16 vCPUs (AMD EPYC).", "phonopy, phonon spectrum and thermal properties from given force constants (11 atoms): 4 s on 4 vCPUs (AMD EPYC).", "phonopy, phonon density of states from given force constants (11 atoms): 2 s on 4 vCPUs (AMD EPYC).", "Together these used 19 vCPU-hours."]}}